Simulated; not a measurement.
{"formula": "NaMgUCl6", "space_group": "P-31c", "property": "effective masses", "method": {"name": "r²SCAN+U without spin–orbit coupling or phonons, as the bare bands' conductivity masses, averaged over each edge's carriers at 300 K", "program": "The DFT code and BoltzTraP2 26.3.1"}, "notes": ["A carrier's mass is the harmonic mean over directions.", "The distance to the next band is the least at one k-point, among the states within 0.1 eV of the edge.", "A density-of-states mass is that of one band with both spins which would hold as many carriers.", "The moments are held in their order, which a real crystal may have lost at 300 K. Another order, even of nearly the same energy, can halve or double a heavy mass.", "Values are capped at 50 mₑ. A heavier mass is only rough, and the interpolation's noise can make it far too light.", "These masses can depend strongly on the U, and with the same U two codes differed by a quarter in one of our tests. Real carriers in such a crystal may hop as small polarons, which are left out.", "In reality an actinide's 5f bands are much changed by spin–orbit coupling and by correlation, which are left out, so the figures for any edge that is made of them are only a rough guide.", "Coordinates of k are in the reciprocal axes of the conventional cell.", "The remaining notes are on the crystal's structure and ground state.", "The ground state's moments on uranium are the spins alone, without the orbital moments that spin–orbit coupling brings. The real moments on uranium, and their order, may be quite different, or they may vanish.", "In our tests on UO₂, CeO₂ and CeF₃, the gap in r²SCAN+U was about 1 to 3 eV too narrow (against the measured gaps in Chen and Kaltsoyannis, J. Phys. Chem. C 126, 11426, 2022; Lukens et al., Chemical Science, 2023; and Itoh et al., Journal of Luminescence, 2009).", "With spin–orbit coupling a gap in r²SCAN+U is usually too narrow, so it needn't be nearer the real one than the gap without.", "r²SCAN+U can choose the wrong magnetic order, or give one to a crystal that really has none."], "caution": "Some of these results are doubtful; see the notes after them.", "values": {"electron_mass_mₑ": 11, "electron_masses_by_direction_mₑ": {"in the ab plane": 8.5, "along c": 22}, "electron_density_of_states_mass_mₑ": 9.9, "effective_density_of_conduction_states_at_300_K_per_cm3": 7.8e+20, "conduction_bottom_at": "M", "distance_to_the_next_conduction_band_of_its_spin_eV": 0.0, "distance_to_the_conduction_bottom_of_the_other_spin_eV": 0.49, "hole_mass_mₑ": "over 50", "hole_masses_by_direction_mₑ": {"in the ab plane": "over 50", "along c": "over 50"}, "hole_density_of_states_mass_mₑ": 33, "effective_density_of_valence_states_at_300_K_per_cm3": 4.8e+21, "valence_top_at": "near k = (0.61, −0.29, 0.09)", "distance_to_the_next_valence_band_of_its_spin_eV": 0.0, "distance_to_the_valence_top_of_the_other_spin_eV": "over 3"}, "structure": {"cell": {"a": 6.8, "c": 12.139}, "sites": [["Na", "2b", 0, 0, 0], ["Mg", "2c", "1/3", "2/3", 0.25], ["U", "2d", "2/3", "1/3", 0.25], ["Cl", "12i", 0.0293, 0.3652, 0.1303]], "relaxed_in": "r²SCAN+U (U = 1 eV on uranium)", "starting_structure": "a calculated one from the Alexandria database"}, "ground_state": {"method": "r²SCAN+U", "program": "dft", "energy_above_hull_meV_per_atom": 46, "magnetic_order": "ferromagnetic", "kind_of_order_is_decided_in_this_method": false}, "notes_on_the_results": {"notes": ["The valence band comes within 0.02 eV of its top at M too.", "Holes, whose edge lies at a point near k = (0.61, −0.29, 0.09): 160 mₑ in the ab plane and 880 along c, with a harmonic mean of 220. Their band comes within 0.02 eV of that edge at M, where the gap counts as direct. Their density-of-states mass, that of one band with both spins which would hold as many carriers as all their valleys do, is 33.2 mₑ. Two bands of one spin meet at the edge, to within 5 meV. The other spin's edge lies about 3.01 eV lower.", "HSE06 puts the conduction bottom near k = (0.67, −0.33, 0.15), so the electrons' masses may differ from these.", "HSE06 puts the valence top near k = (0.67, −0.33, 0.15), so the holes' masses may differ from these.", "The interpolation failed our checks on a uniform k-mesh of 144 points, so these masses are from one of 405, with any finer points near the band edges.", "The remaining notes are on the crystal's structure and ground state.", "The magnetic order is undecided, since the lowest states are too close to rank with confidence."], "on_the_method": {"known_error": "We have no test on magnets or on bands as narrow as its electrons' and holes', whose masses depend strongly on the functional and the U, and whose real carriers often hop as small polarons."}}, "run_times": {"this_property": ["r²SCAN+U single point with band energies, 12 runs (18 atoms, 75 k-points, spin-polarised): from 24 s (bands at 2 k-points) to 6.3 min (bands at 320 k-points) on 16 vCPUs (Intel Xeon), summing to 31 min.", "BoltzTraP2, band interpolation and Boltzmann transport, 2 runs (18 atoms, 19 bands): 8 s (60 irreducible k-points) and 10 s (290 irreducible k-points) on 4 vCPUs (AMD EPYC).", "Together these used 8.3 vCPU-hours."]}}